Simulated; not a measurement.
{"formula": "K2Np3O8(SeO3)2", "space_group": "P-1", "property": "magnetic ordering temperature, exchange couplings and magnons", "method": {"name": "r²SCAN+U (U = 1 eV on Np) fit to collinear orders' energies, with a classical Monte Carlo", "program": "The DFT code and UppASD 6.0.2", "known_error": "Our tests had too few crystals with such spins to give its error."}, "notes": ["These values belong to the calculated collinear order, which may well not be the real one, and another order would have others.", "The couplings are from the energies of collinear orders, with the relaxed crystal held. 25 runs were made, in cells of up to 42 atoms. The k-meshes have 16 to 36 points.", "The Curie–Weiss temperature is much rougher than an ordering temperature, and can have the wrong sign where couplings compete.", "With the same couplings, quantum spins S would have mean-field and Curie–Weiss temperatures (S + 1)/S times as large as these classical ones.", "With a U the couplings and magnons may still be too strong. Classical spins order too low, which can hide that in the temperature.", "An element's sites are numbered as they come in the structure.", "The remaining notes are on the crystal's structure and ground state.", "The ground state's moments on neptunium are the spins alone, without the orbital moments that spin–orbit coupling brings. The real moments on neptunium, and their order, may be quite different, or they may vanish.", "With spin–orbit coupling a gap in r²SCAN+U is usually too narrow, so it needn't be nearer the real one than the gap without.", "r²SCAN+U can choose the wrong magnetic order, or give one to a crystal that really has none."], "caution": "Some of these results are doubtful; see the notes after them.", "structure": {"cell": {"a": 7.014, "b": 6.882, "c": 8.16, "alpha": 105.43, "beta": 102.3, "gamma": 101.13}, "sites": [["K", "2i", 0.289, 0.6221, 0.1559], ["Np", "1a", 0, 0, 0], ["Np", "2i", 0.4088, 0.8203, 0.7711], ["Se", "2i", 0.1604, 0.3152, 0.4434], ["O", "2i", 0.0452, 0.7267, 0.7305], ["O", "2i", 0.0515, 0.2195, 0.9242], ["O", "2i", 0.271, 0.571, 0.4808], ["O", "2i", 0.3128, 0.9705, 0.0134], ["O", "2i", 0.2841, 0.1883, 0.3104], ["O", "2i", 0.3875, 0.0287, 0.6847], ["O", "2i", 0.4258, 0.6051, 0.8513]], "relaxed_in": "r²SCAN+U (U = 1 eV on Np)", "starting_structure": "a guess, made by putting other elements into another crystal's structure, and relaxing or resizing it with learned potentials"}, "values": {"curie_temperature_K": null}, "ground_state": {"method": "r²SCAN+U", "program": "dft", "energy_above_hull_meV_per_atom": 0, "magnetic_order": "ferrimagnetic", "kind_of_order_is_decided_in_this_method": false}, "notes_on_the_results": {"notes": ["Because of the f moments of Np, none of the figures below is given as a value.", "They are fitted to E = −Σ J e·e over pairs of unit vectors, so a positive J favours parallel spins. There are 14 couplings, out to 7.0 Å, which take in those of longer bonds. Of the couplings, 6 are too small to tell from none, and taken as none. The fit misses the energies by 0.00 meV per spin, where those energies span 0.97 meV per spin. The spins are Np1 1.0 and Np2 1.0 μB, by the orders' net moments. Spin–orbit coupling is left out, and the functional describes the f moments of Np badly, so what follows may be far from the truth. One of the orders lies 0.52 meV per spin below the calculated order.", "The chief couplings in meV, each with the first atom's number of such neighbours and how their spins lie: Np2–Np2 −0.44 (1 at 3.68 Å, opposed), −0.02 (1 at 5.90 Å, opposed), −0.01 (1 at 6.40 Å, opposed); Np1–Np2 −0.42 (2 at 3.96 Å, half opposed), +0.22 (2 at 3.96 Å, half opposed), 0.00 (2 at 6.73 Å, half opposed), +0.01 (2 at 6.84 Å, half opposed); Np1–Np1 −0.13 (2 at 7.01 Å, parallel).", "All of one atom's couplings add up to: Np1 −0.27, Np2 +0.48 meV. In such a sum each counts as positive where it favours this order. In the model, parallel spins lie 0.45 meV per spin above this order, with the structure held.", "Cooled in UppASD, the model ends in another collinear order, 0.52 meV per spin below this order. That gain is 82.0% of the cooled state's energy. In that state the Np1–Np2 pairs at 3.96 Å that are opposed in this order have a mean cosine of 0.00, and the Np1–Np2 pairs at 3.96 Å that are parallel in this order have a mean cosine of 0.00.", "In a classical Monte Carlo (UppASD) the cooled state orders at 1.2 K, against 5.0 K in mean field. That state isn't the collinear order that was calculated. In one direction its order has next to no stiffness, since its layers or chains are hardly coupled or since couplings cancel, and a lone layer or chain of such spins never quite orders. So the Monte Carlo's figure is only an estimate: the temperature at which the order spreads across the finite sample that was simulated, or across one of its layers. Whether and where the real crystal orders would depend on its anisotropy and on quantum fluctuations, which are left out. The Curie–Weiss temperature is −2.6 K for these classical spins. In a ferrimagnet the Curie–Weiss temperature describes only the susceptibility far above the transition, and says little about the transition itself.", "The remaining notes are on the crystal's structure and ground state.", "The crystal's relaxation moved far from the starting structure.", "The magnetic order is undecided, since the lowest states are too close to rank with confidence."]}, "run_times": {"this_property": ["r²SCAN+U single point, 25 runs (spin-polarised): from 54 s (21 atoms, 36 k-points) to 3.8 min (42 atoms, 18 k-points) on 16 vCPUs, summing to 47 min.", "UppASD, classical Heisenberg Monte Carlo temperature scan with the model's ground state (3 spins and 12 couplings per cell, supercells of some thousands of spins): 16 s on 16 vCPUs (Intel Xeon).", "Together these used 13 vCPU-hours."]}}